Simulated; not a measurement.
{"formula": "Li3BN2", "space_group": "P2_1/c", "property": "point defect", "of": {"defect": "interstitial B"}, "method": {"name": "r²SCAN supercell at one k-point, searched from several starting structures in PBEsol, corrected for its size, and set against HSE06's band edges", "program": "VASP 6.6.1, with our DFT code for the band edges and the permittivity, and pydefect 0.10.1 for the correction"}, "notes": ["The remaining notes are on the crystal's structure and ground state.", "The gap in r²SCAN is typically 20 to 30% too narrow, by our tests."], "values": {"host_band_gap_eV": 4.7, "stable_charges": [3, 1, 0, -1, -2, -3], "further_charges_may_be_stable": true, "transition_levels": [{"charges": "+3/+1", "above_valence_band_eV": 2.2, "below_conduction_band_eV": 2.5}, {"charges": "+1/0", "above_valence_band_eV": 2.9, "below_conduction_band_eV": 1.8}, {"charges": "0/-1", "above_valence_band_eV": 2.95, "below_conduction_band_eV": 1.75}, {"charges": "-1/-2", "above_valence_band_eV": 3.91, "below_conduction_band_eV": 0.79}, {"charges": "-2/-3", "above_valence_band_eV": 4.39, "below_conduction_band_eV": 0.32}], "formation_energy_with_fermi_level_at_valence_band_top_eV": {"+3": -3.32, "+2": -0.81, "+1": 1.09, "0": 3.99, "-1": 6.95, "-2": 10.86, "-3": 15.24}, "formation_energy_with_fermi_level_in_mid_gap_eV": 3.44, "growth_for_these_energies": {"favours_the_defect": "most", "chemical_potentials_from_elements_at_0_K_eV": {"B": -0.31}, "in_equilibrium_with": ["solid BN from the Materials Project", "solid LiB₃ from the Materials Project"]}, "opposite_growth": {"chemical_potentials_from_elements_at_0_K_eV": {"B": -2.94}, "in_equilibrium_with": ["N₂ gas at 1000 K and 1 bar", "solid Li₃N from the Materials Project"], "adds_to_formation_energy_eV": 2.64}, "unpaired_electrons": {"+3": 0, "+1": 0, "0": 1, "-1": 0, "-2": 1, "-3": 0}, "capture_of_a_carrier": {"charge_before": 2, "captures": "hole", "zero_phonon_line_eV": 2.5, "relaxation_energy_eV": null, "mean_phonon_energy_meV": null, "huang_rhys_factor": null, "classical_barrier_to_nonradiative_capture_eV": null, "emission_peak_if_radiative_eV": null, "emission_width_at_300_K_eV": null}}, "structure": {"cell": {"a": 5.105, "b": 7.039, "c": 6.722, "beta": 112.85}, "sites": [["Li", "4e", 0.2428, 0.2078, 0.3136], ["Li", "4e", 0.2487, 0.5126, 0.1247], ["Li", "4e", 0.2503, 0.5167, 0.5012], ["B", "4e", 0.2851, 0.6803, 0.8239], ["N", "4e", 0.0652, 0.5618, 0.7813], ["N", "4e", 0.4938, 0.2032, 0.1338]], "relaxed_in": "r²SCAN", "starting_structure": "a calculated one from the Materials Project"}, "ground_state": {"method": "r²SCAN", "program": "our DFT code", "energy_above_hull_meV_per_atom": 0, "magnetic_order": "none"}, "notes_on_the_results": {"notes": ["Charges from +3 to −3 were calculated, in a supercell of 96 atoms whose images lie 9.7 Å apart. There, at one mean-value k-point, away from Γ, VASP relaxed about 75 defect structures with PBEsol, and then, with r²SCAN, the best at each charge that the defect held. A relaxation stops, often at its first step in the second functional, once it is predicted to gain under 4 meV more in the first or 8 meV in the second, and that gain is counted. One that runs out of steps may have up to 50 meV left. The size correction (after Kumagai and Oba) uses a static permittivity of 7.7 to 11.2 by axis.", "Aligned by the mean electrostatic potential, HSE06's valence-band top lies 0.57 eV below r²SCAN's, and its conduction-band bottom 0.12 eV above r²SCAN's, whose gap is 4.01 eV with the supercell's settings. Unless it is said below, a deep level stays put while those edges move, so its depth changes by that edge's shift.", "The level (+3/+1) takes more than one electron at once (negative U), and there the charge +2 lies 0.30 eV higher.", "At a charge of +3, it has 3 N at 1.46 to 1.49 Å, and 2 Li atoms have moved 2.1 to 2.3 Å away from it. At a charge of +1, it has 2 N at 1.43 to 1.48 Å and 1 B at 1.62 Å, and one Li atom has moved 1.1 Å away from it. At a charge of 0, with one unpaired electron and 79% of the atoms' spin on two B and three N, it has 2 N at 1.53 to 1.59 Å and 2 B at 1.59 to 1.71 Å, and one Li atom has moved 0.8 Å off its site. At a charge of −1, it has 1 N at 1.46 Å and 2 B at 1.59 to 1.69 Å, and 2 Li atoms have moved 0.7 to 0.8 Å off their sites. At a charge of −2, with one unpaired electron and 71% of the atoms' spin on two N and two B, it has 1 N at 1.38 Å and 1 B at 1.52 Å, and one N atom has moved 1.3 Å away from it.", "From its element at 0 K, whatever else that would form, it costs 0.31 eV less.", "At a charge of +2 the defect can capture a hole from the valence-band top, which frees 2.50 eV. The energy that the atoms then give to phonons is too sensitive to the small forces that were left on the initial structure, so it isn't given, and nor is what follows from it. Any error in HSE06's gap passes into these energies. This capture is at the level (+3/+2), 2.50 eV above the valence-band top and 2.20 eV below the conduction-band bottom. That isn't among the levels above, since the state at a charge of +2 misses being stable by 0.30 eV where it comes nearest. In that state, with one unpaired electron and 33% of the atoms' spin on one B, it has 3 N at 1.50 to 1.60 Å, and one Li atom has moved 1.5 Å away from it. The hole is taken from its band's edge, though by this method it first traps itself in this crystal, by perhaps 0.26 eV, which would lower the zero-phonon line by as much.", "At charges of +3, +1, −1 and −3, 20 of the structures began with this B exchanged with a nearby Li. Low-lying results were relaxed at neighbouring charges too. The promising ones were relaxed with r²SCAN too, and were to count only where they lay over 0.05 eV below the best other structure. In VASP's runs with r²SCAN, those led to a lower structure than the rest of the search did, by 0.15 eV at 0 and 0.11 eV at −1. At 0 and −1 this B still lies between the sites, and has taken no other element's. No barrier between the forms was calculated, so a higher one may persist, with other levels. At +1 a structure with this B as an ordinary interstitial and one with it sharing Li's site are about equally low, so which of them the defect takes is uncertain. Once this B has the site of one Li, and that atom lies about 4.7 Å away or more, the two are taken as separate defects, and aren't counted here. In PBEsol such a pair lies below the structure that is counted, by about 0.3 eV at +3, with the Li 5.6 Å away. So there, and perhaps at other charges, the defect is only metastable. Once it has parted, its energies, levels and stable charges would be those two defects', and not these.", "Where this defect's charge is −2 or −3, an atom has left its site, or a carrier lies some way off, so the defect has no clear centre. The size correction's point charge is then put at whichever of several places, among the defect's parts, makes the correction largest. One point charge describes so extended a defect only roughly, so those energies and their levels are less sure.", "N₂ is taken as no richer than at 1000 K and 1 bar, and all else is at 0 K. With the Fermi level less than 1.11 eV above the valence-band top its energy is below zero, so it would form until it had pushed the Fermi level back.", "The size correction reaches 1.9 eV, so the energy at a charge of +3 and −3 is less sure. By this method, the last electron at a charge of −3 is bound hardly more deeply, if at all, than one that traps itself in the perfect crystal, which gains perhaps 0.42 eV with its self-interaction avoided. So it may belong or pass to the host, and that charge may not be stable. The charge 0 is stable by only 0.03 eV, which is within this method's error, so it may not be stable at all. Its structure at a charge of −3 isn't described here, and may differ by bonds that are broken or made. Each charge's spin was chosen at a k-point that splits degenerate levels, and in PBEsol unless another came close there, so a higher one may be the true one. Only its likeliest places were calculated, so a lower one may have been missed. At a charge of +3 it has pushed one Li so far that it may have taken that atom's site, and left that atom as the interstitial. The two may then cost less apart. Only the nearest neighbours are listed, so longer bonds may be left out. HSE06 often makes so wide a gap too narrow, by a few tenths of an eV or, in the widest, by over 2 eV, so levels may lie further from one edge or both than is given, and one just inside the true gap may be missed. The edges' error also passes into the formation energies of charged states, and of those with a shallow or localised carrier.", "The search started with this B in the crystal's open spaces, in a bond, and sharing a site with an atom of each element, though the outermost charges may have begun only in the open spaces. Where that left a charge with several likely forms, r²SCAN relaxed each, and chose among them. A lower form that none of the starts leads to isn't ruled out."], "on_the_method": {"known_error": "This sort of defect wasn't checked systematically, but donors' levels deeper than 0.1 eV were 0.4 eV from measured ones on average, and anion vacancies' 0.6 eV; formation energies were 0.5 eV off for Schottky and Frenkel pairs, nearly all in halides, and a like calculation of neutral oxygen vacancies was 0.8 eV off."}}, "run_times": {"this_property": ["Our DFT code, r²SCAN single point (24 atoms, 48 k-points): 10 s on 4 vCPUs (Intel Xeon).", "Our DFT code, HSE06 single point with band energies (24 atoms, 24 k-points, bands at 3 k-points): 40 s on 16 vCPUs (AMD EPYC).", "Our DFT code, r²SCAN single point with band energies (24 atoms, 90 k-points, bands at 4 k-points): 18 s on 4 vCPUs (AMD EPYC).", "Our DFT code, r²SCAN DFPT Γ-point phonons, permittivity and Born charges with their ground state (24 atoms, 48 k-points, further k-points of its own for the field's response): 36 s on 16 vCPUs (AMD EPYC).", "pydefect, finite-size charge corrections, 90 runs: 2 to 4 s each on 4 vCPUs, summing to 4.3 min.", "Its runs, timed or not, include those on the perfect crystal, and any on an element, but not those behind its hull of competing phases."]}}